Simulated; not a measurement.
{"formula": "La2Rh3Ga", "space_group": "R-3m", "property": "electric field gradients and quadrupole couplings", "method": {"name": "r²SCAN", "program": "dft", "known_error": "In our tests on 74 crystals, 83 quadrupole couplings of various elements lay typically 10% from the measured ones, and within 25% four times in five, though small ones can be far off."}, "notes": ["The gradients are for atoms at rest. Vzz is the tensor's principal value of largest size. A coupling is the size of eQVzz/h, for the isotope's tabulated quadrupole moment Q (Stone, IAEA, INDC(NDS)-0833, 2021)."], "caution": "Some of these results are doubtful; see the notes after them.", "values": {"sites": {"La": {"Vzz_1e21_V_per_m2": 9.53, "asymmetry": 0.0, "isotope": "139La", "quadrupole_coupling_size_MHz": 47.5, "highest_NQR_line_MHz": 10.2}, "Rh": {"Vzz_1e21_V_per_m2": 13.8, "asymmetry": 0.5}, "Ga": {"Vzz_1e21_V_per_m2": -7.48, "asymmetry": 0.0, "Vzz_axis": "along c", "isotope": "69Ga", "quadrupole_coupling_size_MHz": 30.9, "highest_NQR_line_MHz": 15.5}}}, "structure": {"cell": {"a": 5.767, "c": 11.912}, "sites": [["La", "6c", 0, 0, 0.3653], ["Rh", "9d", 0.5, 0, 0.5], ["Ga", "3a", 0, 0, 0]], "relaxed_in": "r²SCAN", "starting_structure": "a calculated one from the Alexandria database"}, "ground_state": {"method": "r²SCAN", "program": "dft", "energy_above_hull_meV_per_atom": 0, "magnetic_order": "none"}, "notes_on_the_results": {"notes": ["By Löwdin's projections, Ga's p orbital along the axis of Vzz holds 0.91 electrons, and the two across it 0.73 each on average. These counts move charge from anions to cations, so they compare only between sites with like neighbours, and to about 0.03 electron. In our tests an imbalance of under 0.2 electron followed the gradient poorly.", "At La and Rh, a coarser mesh of k-points may change the gradient by up to a quarter, or by 0.04 × 10²¹ V/m² where it is small."]}, "run_times": {"this_property": ["r²SCAN single point with electric field gradients (6 atoms, 16×16×16 k-mesh): 17 s on 16 vCPUs (AMD EPYC).", "r²SCAN single point with electric field gradients (6 atoms, 12×12×12 k-mesh): 28 s on 4 vCPUs (AMD EPYC).", "r²SCAN single point (6 atoms, 10×10×10 k-mesh): 24 s on 4 vCPUs (AMD EPYC).", "Together these used 8.0 vCPU-minutes."]}}